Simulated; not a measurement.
{"formula": "GdAuAs2", "space_group": "Pnma", "property": "Mössbauer parameters", "of": {"nucleus": "197Au"}, "method": {"name": "r²SCAN", "program": "dft", "known_error": "Those of linear gold(I) were 11 to 38% too small, and those of square-planar gold(III) up to 1.9 mm/s off, most of all where the measured one is near zero. These runs use the DFT code's usual PAW data, as the ground state did."}, "notes": ["The hyperfine field rests on the calculated magnetic order, leaves out its orbital and dipolar parts, which can be as large, and isn't given as a value. It has hardly been tested at this nucleus, and may be several times off.", "Spin–orbit coupling is left out, which can move the gradients at and beside Gd and Au. In our tests it moved some heavy elements' by next to nothing, and Bi's in Bi₂Se₃ by over half.", "The gradients are those of the magnetic state, whose order, uneven filling of the orbitals or slight distortion can give a site a gradient or an asymmetry that the structure's symmetry forbids.", "The remaining notes are on the crystal's structure and ground state.", "r²SCAN can choose the wrong magnetic order in a metal."], "values": {"sites": {"Au": {"isomer_shift_mm_per_s": null, "quadrupole_splitting_mm_per_s": 1.3, "Vzz_1e21_V_per_m2": 12.2, "asymmetry": 0.17, "Vzz_axis": "at 66° to its shortest bond (to As)", "contact_hyperfine_field_T": null}}}, "structure": {"cell": {"a": 20.708, "b": 3.992, "c": 4.069}, "sites": [["Gd", "4c", 0.116, 0.25, 0.2266], ["Au", "4c", 0.2435, 0.25, 0.6637], ["As", "4c", 0.0023, 0.25, 0.6995], ["As", "4c", 0.3443, 0.25, 0.2348]], "relaxed_in": "r²SCAN", "starting_structure": "a calculated one from the Materials Project"}, "ground_state": {"method": "r²SCAN", "program": "dft", "energy_above_hull_meV_per_atom": 68, "magnetic_order": "antiferromagnetic"}, "notes_on_the_results": {"notes": ["The parameters are for atoms at rest. Velocities are for the γ ray of 77.3 keV. The splitting has the sign of eQVzz, for the ground level's tabulated quadrupole moment Q of +547 mb (Stone, IAEA, INDC(NDS)-0833, 2021).", "At Au the isomer shift comes out as −0.08 mm/s.", "At Au the calculation gives a contact hyperfine field of size 1.1 to 6.9 T.", "By Löwdin's projections in the DFT code, Au's d orbitals hold 9.69 electrons, and dxy + dx²−y² − (dxz + dyz)/2 − dz² is −0.01, with z along the axis of Vzz. These counts move charge from anions to cations, so they compare only between sites with like neighbours, and to about 0.03 electron. A positive imbalance makes Vzz more positive, but uneven p orbitals, which aren't counted, often outweigh it.", "The isomer shift is against a source in Pt, from the density at the nucleus by a straight line that is fitted to the measured shifts of 12 sites. It misses those by nearly a fifth of their range, so the shift isn't given as a value.", "The remaining notes are on the crystal's structure and ground state.", "The crystal's relaxation began in space group Cmce with 16 atoms in the primitive cell, and didn't keep that symmetry."]}, "run_times": {"this_property": ["r²SCAN single point with electric field gradients (32 atoms, 160 k-points, spin-polarised): 13 min on 16 vCPUs (Intel Xeon).", "r²SCAN single point with electric field gradients on a coarser k-mesh as a check (32 atoms, 96 k-points, spin-polarised): 5.8 min on 16 vCPUs (Intel Xeon).", "r²SCAN single point (32 atoms, 144 k-points, spin-polarised): 11 min on 16 vCPUs (AMD EPYC).", "Together these used 8.0 vCPU-hours."]}}